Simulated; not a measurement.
{"formula": "CdP2O6", "space_group": "C2/c", "property": "phonon spectrum", "method": {"name": "harmonic phonons by finite displacements in r²SCAN", "program": "The DFT code for the forces and phonopy 4.13 for the interpolation, with our own scripts for the force constants and sums", "known_error": "In our tests of r²SCAN on insulators without moments, the highest optical frequency at Γ, without any longitudinal shift, was typically 1.3% from the measured one (91 crystals) and the entropy at 298 K 1.2% (62), with nine in ten within about 6 and 4%, but one soft polar mode was 30% too low."}, "notes": ["The force constants are from frozen waves at 6 distinct wavevectors, on a superlattice that is at least 15 Å across.", "The LO–TO splitting is from Born charges and ε∞ found by perturbation theory with r²SCAN.", "The optical frequencies at Γ are without the shift of the longitudinal modes.", "The sums over the modes are given whether or not the crystal survives to each temperature, and leave out anharmonicity and thermal expansion.", "An instability between the calculated wavevectors could be missed, as could a weak one to a uniform strain.", "The Debye temperature is that of a Debye spectrum with the same mean frequency, and can lie far from the usual one, which rests on the sound waves.", "The dispersion's lines are in the reciprocal axes of the conventional cell, and run from Γ up to the wave that doubles the primitive cell. A point with * is interpolated, which is least sure for the lowest branches, and can make a real mode imaginary. At ζ = 0 the longitudinal modes have their shift for that direction. Only the lowest and the highest modes are listed, and … stands for the rest.", "Wavevectors q are in the reciprocal axes of the conventional cell.", "The remaining notes are on the crystal's structure and ground state.", "A real form can lie above another if it is made at high pressure or temperature. DFT can also misrank two forms, as r²SCAN puts rutile above anatase, and hcp Co above bcc.", "The gap in r²SCAN is typically 20 to 30% too narrow, by our tests."], "values": {"has_imaginary_modes": false, "highest_frequency_cm-1": 1365, "optical_frequencies_at_gamma_cm-1": [55, 62, 66, 70, 70, 79, 83, 85, 90, 100, 103, 110, 114, 115, 115, 129, 137, 138, 139, 145, 153, 158, 172, 172, 176, 179, 183, 185, 202, 206, 209, 218, 224, 252, 256, 277, 283, 300, 307, 308, 308, 316, 316, 329, 340, 359, 360, 360, 365, 386, 388, 392, 404, 425, 433, 440, 440, 452, 452, 477, 481, 501, 513, 522, 525, 533, 540, 550, 552, 569, 571, 582, 585, 652, 666, 695, 700, 715, 725, 771, 794, 901, 902, 981, 996, 1018, 1024, 1033, 1043, 1062, 1069, 1087, 1101, 1106, 1110, 1129, 1148, 1256, 1259, 1279, 1281, 1283, 1294, 1302, 1331], "highest_longitudinal_frequency_at_gamma_cm-1": 1360, "frequencies_at_zone_boundary_cm-1": {"q = (1/2, 1/2, 1/2)": [37, 48, 57, 60, 67, 69, 72, 73, 77, 79, 84, 90, 101, 102, 106, 111, 111, 128, 130, 135, 139, 144, 148, 160, 164, 168, 169, 178, 181, 182, 188, 193, 200, 210, 217, 221, 251, 254, 278, 278, 303, 310, 310, 313, 314, 315, 334, 338, 360, 365, 365, 370, 381, 389, 393, 394, 426, 428, 441, 441, 451, 452, 484, 489, 506, 510, 520, 525, 541, 548, 551, 552, 571, 572, 584, 585, 658, 658, 697, 700, 721, 725, 781, 785, 902, 902, 986, 999, 1026, 1033, 1054, 1062, 1066, 1076, 1085, 1095, 1108, 1117, 1134, 1142, 1258, 1262, 1272, 1281, 1296, 1300, 1311, 1350], "q = (0, 0, 1/2)": [42, 42, 52, 52, 61, 61, 74, 74, 79, 79, 86, 86, 100, 100, 109, 109, 115, 115, 122, 122, 146, 146, 146, 146, 165, 165, 173, 173, 190, 190, 196, 196, 211, 211, 218, 218, 254, 254, 280, 280, 304, 304, 308, 308, 316, 316, 336, 336, 355, 355, 367, 367, 386, 386, 399, 399, 429, 429, 440, 440, 452, 452, 482, 482, 510, 510, 530, 530, 538, 538, 552, 552, 572, 572, 584, 584, 660, 660, 697, 697, 726, 726, 783, 783, 902, 902, 1000, 1000, 1024, 1024, 1041, 1041, 1066, 1066, 1101, 1101, 1108, 1108, 1140, 1140, 1261, 1261, 1280, 1280, 1290, 1290, 1337, 1337], "q = (1/2, 1/2, 0)": [44, 52, 62, 62, 62, 70, 71, 74, 80, 84, 87, 88, 99, 100, 107, 113, 116, 118, 127, 129, 134, 142, 144, 155, 163, 166, 170, 180, 181, 191, 195, 197, 207, 207, 210, 218, 253, 255, 273, 282, 304, 304, 308, 313, 315, 318, 333, 341, 361, 364, 367, 369, 384, 390, 392, 400, 425, 428, 440, 440, 449, 452, 481, 486, 508, 513, 516, 517, 542, 549, 552, 559, 571, 574, 583, 584, 654, 662, 697, 699, 713, 731, 781, 787, 901, 902, 983, 991, 1029, 1036, 1053, 1063, 1066, 1084, 1088, 1096, 1112, 1126, 1128, 1144, 1253, 1261, 1278, 1283, 1286, 1291, 1318, 1345], "q = (1, 0, 0)": [45, 50, 57, 67, 68, 70, 72, 74, 77, 84, 84, 94, 98, 101, 113, 119, 120, 120, 132, 134, 135, 137, 156, 156, 156, 168, 169, 175, 185, 191, 194, 200, 207, 209, 215, 218, 258, 259, 273, 281, 298, 307, 310, 312, 312, 314, 328, 349, 355, 361, 367, 370, 381, 387, 394, 398, 427, 430, 440, 441, 444, 448, 481, 486, 505, 511, 521, 534, 536, 542, 547, 552, 569, 576, 580, 584, 659, 663, 700, 701, 710, 736, 772, 787, 901, 902, 978, 992, 1032, 1047, 1050, 1062, 1067, 1086, 1089, 1105, 1108, 1120, 1121, 1144, 1254, 1263, 1272, 1280, 1281, 1296, 1299, 1365], "q = (1, 0, 1/2)": [47, 47, 59, 59, 73, 73, 79, 79, 86, 86, 93, 93, 100, 100, 105, 105, 120, 120, 128, 128, 139, 139, 144, 144, 167, 167, 176, 176, 193, 193, 200, 200, 203, 203, 216, 216, 256, 256, 279, 279, 305, 305, 309, 309, 310, 310, 340, 340, 363, 363, 365, 365, 383, 383, 394, 394, 429, 429, 441, 441, 448, 448, 487, 487, 516, 516, 529, 529, 529, 529, 549, 549, 573, 573, 582, 582, 658, 658, 702, 702, 720, 720, 782, 782, 902, 902, 990, 990, 1033, 1033, 1064, 1064, 1075, 1075, 1088, 1088, 1113, 1113, 1133, 1133, 1264, 1264, 1271, 1271, 1289, 1289, 1338, 1338]}, "dispersion_cm-1": {"(ζ, 0, 0)": {"ζ = 0": [0, 0, 0, 55, 65, 66, 70, 70, 81, 83, 85, 90, 100, 103, 111, 114, 115, "…", 1281, 1283, 1294, 1302, 1331], "ζ = 1/2*": [26, 35, 54, 59, 60, 63, 70, 76, 80, 81, 84, 88, 99, 103, 114, "…", 1280, 1280, 1294, 1297, 1352], "ζ = 1": [45, 50, 57, 67, 68, 70, 72, 74, 77, 84, 84, 94, 98, 101, 113, 119, "…", 1280, 1281, 1296, 1299, 1365]}, "(0, ζ, 0)": {"ζ = 0": [0, 0, 0, 56, 62, 66, 70, 70, 79, 83, 89, 90, 100, 103, 110, 114, 115, "…", 1281, 1283, 1293, 1331, 1342], "ζ = 1/2*": [49, 54, 60, 63, 65, 73, 75, 79, 80, 83, 87, 92, 94, 98, 104, "…", 1283, 1286, 1291, 1318, 1351], "ζ = 1": [45, 50, 57, 67, 68, 70, 72, 74, 77, 84, 84, 94, 98, 101, 113, 119, "…", 1280, 1281, 1296, 1299, 1365]}, "(0, 0, ζ)": {"ζ = 0": [0, 0, 0, 55, 64, 66, 70, 70, 80, 83, 85, 90, 100, 103, 112, 114, 115, "…", 1281, 1283, 1302, 1331, 1340], "ζ = 1/4*": [22, 34, 37, 54, 61, 67, 68, 75, 75, 84, 84, 90, 96, 100, 111, "…", 1282, 1283, 1298, 1333, 1339], "ζ = 1/2": [42, 42, 52, 52, 61, 61, 75, 75, 79, 79, 86, 86, 100, 100, 109, 109, 115, 115, 122, 122, 145, 145, 146, 146, 165, 165, 173, 173, 190, 190, "…", 1140, 1140, 1261, 1261, 1280, 1280, 1290, 1290, 1337, 1337]}}, "density_of_states": {"bin_width_cm-1": 100, "percent_of_modes": [12, 17, 8, 15, 8, 11, 3, 4, 0, 4, 7, 4, 6, 2]}, "mean_frequency_cm-1": 502, "mean_frequency_by_element_cm-1": {"Cd": 129, "P": 638, "O": 519}, "debye_temperature_of_the_mean_frequency_K": 963, "widest_gap_cm-1": 107, "branch_groups": [{"branches": 36, "range_cm-1": [0, 239], "kinetic_energy_percent": {"O": 54, "Cd": 32, "P": 14}}, {"branches": 2, "range_cm-1": [250, 259], "kinetic_energy_percent": {"O": 76, "P": 18}}, {"branches": 2, "range_cm-1": [273, 284], "kinetic_energy_percent": {"O": 92}}, {"branches": 12, "range_cm-1": [298, 372], "kinetic_energy_percent": {"O": 87, "P": 12}}, {"branches": 4, "range_cm-1": [381, 404], "kinetic_energy_percent": {"O": 82, "P": 16}}, {"branches": 6, "range_cm-1": [424, 456], "kinetic_energy_percent": {"O": 68, "P": 32}}, {"branches": 2, "range_cm-1": [477, 495], "kinetic_energy_percent": {"O": 81, "P": 18}}, {"branches": 8, "range_cm-1": [501, 559], "kinetic_energy_percent": {"O": 75, "P": 24}}, {"branches": 4, "range_cm-1": [568, 586], "kinetic_energy_percent": {"O": 76, "P": 23}}, {"branches": 2, "range_cm-1": [652, 666], "kinetic_energy_percent": {"O": 53, "P": 47}}, {"branches": 4, "range_cm-1": [695, 736], "kinetic_energy_percent": {"P": 57, "O": 43}}, {"branches": 2, "range_cm-1": [771, 794], "kinetic_energy_percent": {"P": 73, "O": 27}}, {"branches": 2, "range_cm-1": [901, 902], "kinetic_energy_percent": {"O": 88, "P": 12}}, {"branches": 2, "range_cm-1": [978, 1003], "kinetic_energy_percent": {"O": 77, "P": 23}}, {"branches": 12, "range_cm-1": [1018, 1149], "kinetic_energy_percent": {"O": 77, "P": 23}}, {"branches": 8, "range_cm-1": [1253, 1365], "kinetic_energy_percent": {"O": 59, "P": 41}}], "zero_point_energy_meV_per_atom": 93.4, "vibrational_free_energy_meV_per_atom": {"50 K": 93, "100 K": 91, "200 K": 82, "298 K": 66, "600 K": -13, "1000 K": -169}, "vibrational_entropy_J_per_K_mol_atoms": {"50 K": 1.9, "100 K": 5.6, "200 K": 12.5, "298 K": 18.3, "600 K": 31.4, "1000 K": 42.9}, "isochoric_heat_capacity_J_per_K_mol_atoms": {"50 K": 3.5, "100 K": 7.4, "200 K": 12.7, "298 K": 16.1, "600 K": 21.3, "1000 K": 23.4}, "isochoric_specific_heat_at_298_K_J_per_g_K": 0.537, "mean_on_site_force_constant_N_per_m": {"Cd": 150, "P": 1027, "O": 386}, "rms_displacement_along_one_axis_at_298_K_Å": {"Cd": 0.097, "P": 0.093, "O": 0.125}, "rms_displacement_along_one_axis_at_0_K_Å": {"Cd": 0.039, "P": 0.043, "O": 0.064}, "rms_displacement_by_axis_at_298_K_Å": {"Cd": {"a": 0.098, "b": 0.097, "c": 0.099}, "P": {"a": 0.093, "b": 0.09, "c": 0.1}, "O": {"a": 0.126, "b": 0.127, "c": 0.124}}}, "structure": {"cell": {"a": 12.498, "b": 8.648, "c": 10.473, "beta": 119.87}, "sites": [["Cd", "4c", 0.25, 0.25, 0], ["Cd", "4e", 0, 0.5356, 0.25], ["P", "8f", 0.0074, 0.2304, 0.4778], ["P", "8f", 0.1892, 0, 0.6899], ["O", "8f", 0.0415, 0.2584, 0.9184], ["O", "8f", 0.0489, 0.3633, 0.4257], ["O", "8f", 0.0931, 0.1361, 0.163], ["O", "8f", 0.1175, 0.1077, 0.5483], ["O", "8f", 0.2064, 0.4308, 0.8239], ["O", "8f", 0.219, 0.079, 0.8277]], "relaxed_in": "r²SCAN", "starting_structure": "a measured one from the Crystallography Open Database"}, "ground_state": {"method": "r²SCAN", "program": "dft", "energy_above_hull_meV_per_atom": 7, "magnetic_order": "none"}, "notes_on_the_results": {"notes": ["The zone's boundary is listed only where a wave doubles the cell. The softest mode there has 51% of its kinetic energy on Cd, 33% on O and 17% on P. Cd moves furthest.", "The remaining notes are on the crystal's structure and ground state.", "The crystal lies 7 meV per atom above another structure of this formula, one from the Materials Project in space group Pbca."]}, "run_times": {"this_property": ["r²SCAN single point, 253 runs: from 9 s (36 atoms, 32 k-points) to 54 s (72 atoms, 16 k-points) on 16 vCPUs, summing to 97 min.", "r²SCAN DFPT permittivity and Born charges with their ground state (36 atoms, 18 k-points, further k-points of its own for the field's response): 30 s on 16 vCPUs (AMD EPYC).", "phonopy, phonon spectrum and thermal properties from given force constants (36 atoms): 17 s on 4 vCPUs (AMD EPYC).", "phonopy, phonon density of states from given force constants (36 atoms): 8 s on 4 vCPUs (AMD EPYC).", "phonopy, phonon dispersion from given force constants (36 atoms): 2 s on 4 vCPUs (AMD EPYC).", "Together these used 26 vCPU-hours."]}}